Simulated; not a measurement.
{"formula": "Cu3Ni2RhO6", "space_group": "C2/m", "property": "orbital make-up of the electronic states", "method": {"name": "r²SCAN+U (U = 3 eV on Cu and 2.4 eV on Ni), with Löwdin's projections of the states", "program": "our DFT code", "known_error": "In our tests on eleven compounds of Cr to Ni, VASP's U, which acts on other orbitals than our DFT code's, gave the d states 1 to 9 points more of the valence edge, in one made the lowest empty state another band's, and moved the d states' centre up by up to 0.4 eV and the anion's p down by up to 0.6 in the five where those were compared, while another choice of orbitals often changes a share by 10 to 60% of itself."}, "notes": ["Our DFT code projects the states on free atoms' orbitals, made orthogonal by Löwdin's method, and our own script averages over energy, so counts and shares are approximate.", "A shell's centre is the mean energy of the middle 80% of its filled states, over all its element's atoms, and its marks are the means around their 10% and 90% points. Its count includes its share of the bonds, so a formally empty shell has one too.", "What a shell has below the lowest energy that is counted, as in the 2s bands of N, O and F, is left out, so its count can be short.", "Energies are from the Fermi level, and states are counted down to −12 eV. A shell may have gaps between its marks, so its centre is a mean and needn't be a level. Weight in a distant band can pull a mark far out, and the centre too.", "The U lowers the filled states of the shell that it acts on and raises the empty ones, so these figures depend on its size.", "Densities of states are of both spins, and are converged to about 5%, except beside narrow peaks and in dips. Those at the Fermi level are averaged over about 0.1 eV, so beside a steep edge they take in its tail.", "The rest of the states lies in shells that aren't named, such as most elements' outer s, or in no orbital, as between the atoms. Most metals' empty p shells aren't projected on, so their neighbours' counts and shares take in part of that weight.", "The remaining notes are on the crystal's structure and ground state.", "r²SCAN+U can choose the wrong magnetic order, or give one to a crystal that really has none."], "caution": "The crystal's structure or ground state is in some doubt; see the notes after the results.", "structure": {"cell": {"a": 5.184, "b": 9, "c": 5.959, "beta": 106.99}, "sites": [["Cu", "2a", 0, 0, 0], ["Cu", "4g", 0, 0.3422, 0], ["Ni", "4h", 0, 0.1667, 0.5], ["Rh", "2d", 0, 0.5, 0.5], ["O", "4i", 0.1099, 0, 0.3196], ["O", "8j", 0.1043, 0.3358, 0.32]], "relaxed_in": "r²SCAN+U (U = 3 eV on Cu and 2.4 eV on Ni)", "starting_structure": "a guess, made by putting other elements into another crystal's structure, and relaxing or resizing it with learned potentials"}, "values": {"filled_shells": {"Cu 3d": {"electrons_per_atom": 9.6, "centre_eV": -2.89, "lower_mark_eV": -4.7, "upper_mark_eV": -1.5}, "Ni 3d": {"electrons_per_atom": 8.2, "centre_eV": -3.19, "lower_mark_eV": -6.1, "upper_mark_eV": -1.4}, "Rh 4d": {"electrons_per_atom": 7.0, "centre_eV": -3.15, "lower_mark_eV": -6.8, "upper_mark_eV": -0.6}, "O 2p": {"electrons_per_atom": 5.0, "centre_eV": -4.25, "lower_mark_eV": -6.7, "upper_mark_eV": -1.1}}, "states_at_the_fermi_level_per_eV_per_atom": 0.4, "mean_states_per_eV_per_atom_in_ranges_from_the_fermi_level": {"−1.5 to 0 eV": 0.69, "−0.3 to 0 eV": 0.35, "0 to 0.3 eV": 0.43, "0 to 1.5 eV": 0.11}, "shares_at_the_fermi_level_percent": {"O 2p": 40, "Rh 4d": 22, "Cu 3d": 20, "Ni 3d": 10, "the rest": 8}, "states_at_the_fermi_level_per_eV_per_atom_of_its_element": {"Cu 3d": 0.33, "Ni 3d": 0.24, "Rh 4d": 1.06, "O 2p": 0.32}}, "ground_state": {"method": "r²SCAN+U", "program": "our DFT code", "energy_above_hull_meV_per_atom": 49, "magnetic_order": "ferrimagnetic"}, "notes_on_the_results": {"notes": ["Within 1.5 eV of the Fermi level the density of states, per eV and atom and averaged over about 0.1 eV, is highest (0.93) at −0.85 eV. Within 1.5 eV of the Fermi level it is lowest (0.000) at +1.20 eV.", "The remaining notes are on the crystal's structure and ground state.", "The electrons with a U may settle in several states, and this is the lowest that a search found in this cell.", "The crystal comes out as a metal with its U, which suits insulators: a U favours moments, and an order of charges or orbitals that would open a gap can be missed.", "The ground state leaves out spin–orbit coupling, which is strong on Rh, and can change or remove the moments, and with them the order and any gap."]}, "run_times": {"this_property": ["Our DFT code, r²SCAN+U single point with density of states (12 atoms, 384 k-points, 2,700-point k-mesh for the density of states, spin-polarised): 2.0 min on 16 vCPUs (AMD EPYC)."]}}